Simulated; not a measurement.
{"material": "amorphous Hf₇₀Sc₃₀ oxynitride with 50% N", "nominal_atomic_percent": {"Hf": 28.23, "N": 29.84, "O": 29.84, "Sc": 12.1}, "how_its_cells_were_made": "The learned potential PET-MAD-S 1.6 cooled 6 melts of about 101 atoms (starting temperature 4200 to 4500 K) at 96 to 300 K/ps, with its pressure corrected to DFT's, to 45% of their starting temperature, and then to 300 K in a few ps. VASP, in r²SCAN+rVV10 without spin, then relaxed each glass's atoms and volume at 0 K. Springs kept the hot anions from pairing. So fast a quench leaves more disorder than a real glass has, and the composition may really crystallise or unmix.", "cell": "Number 5 of 6. One cell's values scatter about the glass's.", "atoms_in_the_cell": {"Hf": 29, "N": 30, "O": 31, "Sc": 12}, "structure": {"method": "A learned potential's quench, last relaxed in r²SCAN+rVV10 by our DFT code.", "cubic_cell_side_angstrom": 10.931, "positions_angstrom": {"Hf": [[0.3, 4.59, 9.58], [1.81, 5.81, 3.59], [5.85, 1.53, 0.48], [7.98, 10.08, 0.61], [1.05, 7.55, 10.82], [2.62, 10.89, 0.78], [10.88, 3.11, 6.65], [8.68, 6.99, 10.67], [4.95, 6.56, 5.09], [10.05, 5.88, 4.91], [8.47, 5.14, 7.56], [6.45, 4.64, 10.72], [9.3, 4.38, 2.02], [3.1, 8.39, 8.62], [4.83, 3.74, 2.71], [5.13, 10.83, 8.69], [8.32, 2.03, 8.51], [10.09, 10.79, 5.81], [1.36, 0.81, 3.79], [0.06, 0.07, 8.8], [5.01, 0.09, 3.15], [5.23, 4.07, 7.44], [3.0, 2.62, 8.98], [8.48, 0.86, 3.28], [1.7, 8.44, 5.24], [7.17, 9.2, 5.27], [2.9, 8.32, 2.26], [10.34, 1.4, 0.71], [5.98, 7.23, 8.12]], "N": [[3.53, 10.06, 7.57], [6.23, 3.34, 1.36], [9.3, 0.75, 9.92], [5.65, 5.29, 3.64], [8.48, 5.48, 3.63], [8.02, 5.47, 0.91], [10.36, 6.46, 9.66], [2.09, 6.4, 9.37], [6.33, 7.79, 4.28], [9.98, 1.38, 7.23], [9.34, 4.18, 5.82], [8.85, 9.89, 4.35], [4.16, 7.01, 7.23], [9.64, 10.75, 1.73], [3.16, 7.36, 4.19], [9.68, 3.77, 8.51], [4.23, 2.2, 7.15], [2.02, 6.49, 1.5], [1.12, 10.37, 5.44], [5.13, 8.68, 9.23], [7.35, 6.01, 9.17], [6.43, 10.66, 10.37], [4.59, 9.38, 2.15], [0.32, 7.53, 4.11], [9.85, 9.66, 7.52], [6.8, 0.46, 2.07], [6.89, 0.52, 7.66], [2.88, 8.91, 0.07], [4.49, 4.28, 9.26], [1.63, 9.94, 2.52]], "O": [[9.07, 2.42, 2.05], [1.97, 3.61, 10.4], [6.92, 2.74, 9.86], [7.26, 8.24, 1.17], [3.87, 4.73, 6.05], [1.25, 1.75, 1.93], [0.15, 4.79, 2.92], [4.02, 1.13, 10.03], [8.65, 8.87, 9.97], [9.46, 6.71, 6.7], [7.11, 3.27, 7.11], [10.24, 7.86, 1.09], [1.49, 2.23, 5.51], [7.69, 2.09, 4.68], [5.91, 10.7, 4.96], [1.08, 5.25, 5.52], [3.32, 0.83, 4.42], [1.02, 0.5, 10.65], [2.73, 3.97, 3.49], [5.19, 2.63, 4.4], [1.48, 3.96, 7.91], [1.66, 1.25, 8.19], [10.37, 1.25, 4.23], [3.57, 4.08, 1.19], [10.65, 3.71, 0.46], [6.52, 5.6, 6.45], [4.11, 1.23, 1.68], [5.22, 6.35, 0.37], [7.15, 8.51, 7.16], [1.48, 7.64, 7.03], [0.87, 9.05, 9.25]], "Sc": [[3.32, 2.98, 5.21], [10.62, 7.86, 8.02], [5.3, 8.5, 0.33], [8.02, 9.88, 8.43], [6.21, 1.53, 5.97], [2.39, 5.75, 7.23], [3.43, 5.48, 10.74], [7.4, 4.13, 4.84], [10.46, 9.03, 2.71], [6.97, 6.57, 2.67], [2.66, 0.54, 6.53], [1.64, 3.68, 1.54]]}}, "density": {"method": "The volume that VASP's r²SCAN+rVV10 gave after the learned potential's quench.", "known_error": "It was 4% from the measured density (root mean square) in 45 oxide glasses and dense films.", "g_per_cm3": 8.43}, "thermal_conductivity": {"method": "Calculated by the harmonic theory of Allen and Feldman, in r²SCAN+rVV10 without spin, by our plane-wave PAW DFT code. That relaxed the cell's atoms again at its volume, to 0.003 eV/Å, and found its force constants by perturbation theory, at 500 eV and Γ. They were interpolated to 4×4×4 wavevectors, with the long-ranged forces of the Born charges. A mode's diffusivity sums its couplings to the others by the heat flux, and we gave that sum's delta function a Gaussian's standard deviation of 1.1 meV, which is four spacings of the lower half of the modes. The modes have Bose–Einstein statistics, and the structure is frozen at every temperature. Anharmonicity, the long free paths of sound waves, any electrons' heat and a film's interfaces are left out.", "known_error": "It usually reads low, and it failed its check on films. For about 55 bulk oxide glasses at room temperature, it gave a median 0.8 of the measured value, and 0.65 to 1.1 for eight in ten. About a quarter of those were measured as diffusivities, which we multiplied by our own heat capacities. For 19 oxide and nitride films the median was 0.8 too, but that range was 0.5 to 1.6, and it predicted the changes between one laboratory's films no better than assuming none. In–Zn and In–Ga–Zn oxides read 0.45 to 0.75, and no oxide of Hf or Zr could be checked. Other temperatures are nearly unchecked, and the cold values can be much lower still, as Si₃N₄'s was at 100 K.", "cautions": ["Some of these results are doubtful; see the notes after them."], "at_300_k_w_per_m_k": 0.824, "along_x_y_and_z_at_300_k_w_per_m_k": [0.828, 0.803, 0.841], "by_temperature_w_per_m_k": {"100 K": 0.409, "150 K": 0.561, "200 K": 0.677, "250 K": 0.763, "300 K": 0.824, "400 K": 0.901, "500 K": 0.944, "600 K": 0.97}, "notes_on_the_results": {"cautions": ["In this cell, some interpolated modes away from Γ are imaginary, and are left out.", "In this cell, halving or doubling the Gaussian changes the value at 100 K by 11%."]}}, "dielectric_response": {"method": "Perturbation theory in r²SCAN+rVV10 by our DFT code, on a shifted 2×2×2 mesh, with the ions' part from the harmonic modes at Γ. One soft mode can dominate that part in a cell.", "known_error": "These weren't themselves checked against measurements. In 356 oxide cells both constants were a median 2% above those of a method in VASP, whose static constant erred by about 25% against measured oxides. That one was 1.6 to 1.8 times too high for five of nine films with much La or Zr, and only 0.4 to 0.6 of the four highest measured constants, those of Nb₂O₅, SrTa₂O₆, LaLuO₃ and a bismuth borate.", "electronic_dielectric_constant": 5.98, "static_dielectric_constant": 37.3, "mean_born_charges_e": {"Hf": 4.81, "N": -3.35, "O": -2.75, "Sc": 3.85}}, "notes_on_the_results": {"remarks": ["4 of the 6 melts showed Bragg peaks at first, and ended amorphous only when cooled again, faster."]}, "run_times": ["r²SCAN+rVV10 relaxation, perturbation theory with a field and Allen–Feldman sums in our DFT code (102 atoms): 935 s on 16 vCPUs (AMD EPYC)."]}